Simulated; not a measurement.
{"film": "CuAl2", "face": "θ-CuAl₂(001)", "precursor": "Cu(hfac)(vtms)", "co_reactants": ["Al(C2H5)3"], "abbreviations": {"vtms": "vinyltrimethylsilane, SiC5H12", "Hhfac": "hexafluoroacetylacetone (enol), C5H2O2F6", "hfac": "hexafluoroacetylacetonate, C5HO2F6"}, "about": "A calculated cycle of thermal atomic layer deposition (ALD), in growth on one face of the film itself, so it says nothing of nucleation on another material. Its values are calculated, and use a measurement only where they say so. The precursor and the process may never have been tried, and volatility wasn't calculated. * marks an adsorbed species, (g) a gas and (s) a solid. Formulas show which atoms are joined, and no multiple bonds.", "caveat": "In rev-vdW-DF2's tests of this slab with Cl, CO and an adatom, a finer k-mesh than the energies' moved an energy of adsorption by up to 0.07 eV (5.8%), a wider cell (where the site was the same) by 0.02 eV (1.8%), and more held layers by 0.10 eV (8.0%), where the percentages are of those energies' mean size. The film is taken to be this form of the crystal, though it may grow in another, or be amorphous.", "series": ["Thermal ALD on θ-CuAl₂(001) with Al(C2H5)3, in which the metal's precursor changes", "Thermal ALD on θ-CuAl₂(001) from Cu(hfac)(vtms), in which the co-reactant changes", "Thermal ALD from Cu(hfac)(vtms) and Al(C2H5)3, in which the film or its face changes"], "conditions": "Cu(hfac)(vtms) at 10 Pa for 2 s, then Al(C2H5)3 at 100 Pa for 10 s, each followed by 5 s in vacuum. Single Al(C2H5)3 units are in equilibrium with larger molecules, which are taken to land as such units with no barrier.", "method": {"slab": "The slab was cut from the crystal at rev-vdW-DF2's lattice (a = 6.044, c = 4.870 Å), and is 7.1 Å thick, with its lowest 55% of atoms held and Al outermost. In rev-vdW-DF2 it had the lowest surface energy of 29 endings of 9 low-index faces that aren't polar, each in its smallest cell, at chemical potentials midway between those of the film's equilibria with its two neighbouring solids.", "dft": "Plane-wave PAW DFT in our DFT code. Each adsorbed fragment and each step was calculated alone on a slab about 11 to 14 Å wide. Learned potentials proposed poses and paths, and rev-vdW-DF2 gave the structures and the adsorbates' harmonic vibrations. r²SCAN+rVV10, optB88-vdW and RPBE are single points on those. optB88-vdW is close kin to rev-vdW-DF2, so their agreement shows little. RPBE has no dispersion, and can leave a molecule unbound on those structures, which acts as a false barrier to its landing, so its kinetics means little for bulky precursors.", "network": "The steps were listed by rule: the loss of each ligand, the scissions of small fragments, chosen transfers of H and of ligands, and the ways to volatile products. A step outside that list may be faster. A metal complex or silane that any of our cycles doses is taken only in the pose in which it lands, even where a step makes it on the face. Some have a form that is lower by 0.2 to about 2 eV, so such a step can be far too slow. A larger ligand breaks down only by the one or two routes that a rough search with the learned potential PET-MAD found easiest, and takes H in one order. That choice matters: for one Ru precursor, adding other cycles' carbon fragments cut the growth 7 to 600 times, and the precursor's own deposition thousands of times. The co-reactant by itself runs on all this cycle's steps, which depend on the precursor's ligands, so its own deposit, and whether growth counts as self-limited, can differ greatly between cycles on one face.", "rates": "Harmonic transition-state theory, on the adsorbates' own modes less a saddle's lowest, with those under 50 cm⁻¹ raised to that, and ideal gases with their full entropy. There's no tunnelling, and equivalent paths count once. Diffusion and a molecule's landing in its adsorbed state are assumed to have no barrier. An atom joins or leaves a solid, with no barrier, as a bare adatom. On a flat face a lone one usually lies well above the solid, so the last ligand may leave more easily at a real step or island. A metal atom can also do so with one of the face's O, as at a kink, and in a further run with one halogen. Either can give etching, which may or may not be real. Where DFT's layers of a compound film's own elements, or of Al or Zn, gather into islands, atoms also pass straight between those and the solids, which can speed etching as well as growth, though a step's values are a lone adatom's. Other atoms first have to leave theirs.", "simulation": "Our own mean-field rate equations, with 15 sites a nm² and nothing fitted to measurements, ran from the clean face for up to 100 cycles. Residues can go on building up for thousands, so even a growth that isn't marked as still changing may later fall, or stop. By-products never return, one with a metal, Si or B but no C or H leaves no faster than its vapour pressure in that functional allows (where it isn't also a reactant, and the calculated solids and 100 Pa of O2 can make it up; RPBE's is often many powers of ten above the others', and can give false etching), and the face keeps its structure. In a cycle, residues stay on top and block the face, and a solid that their chemical potentials favour is only noted. The precursor was also run by itself, on the steps that all its cycles on this face share, and once more with its metal's carbides, nitrides, oxides and phosphides free to grow and one atomic layer of the film within reach. Any carbon of its own can also become graphite, with no barrier, in a third such run, and in no other. In those three its own O, and its N except on a nitride, are crowded as its other fragments are. No other solid has a surface of its own, so the model can miss the growth of an oxide that ends a real window. The cycles ended sooner only where they repeated exactly, or were very slow to integrate. Any others are marked as still changing if their deposit varied by over 5% plus 0.005 atoms a nm² in the last 30, unless they swing. A swing's mean can depend on the time steps. The metal and each calculated compound of the film's two elements can grow, with no barrier to nucleation or to mixing, though a bare metal atom reaches a compound only through its pure solid, and one atomic layer of the earlier film can react in each cycle, or in the whole of a reactant's run by itself. Many windows rest on that depth. Bare foreign adatoms that are under 1e-20 a site name no solid, unless the face also holds islands of them, or bare carbon chains.", "crowding": "A fragment's binding weakens as in DFT's layers of it, or of one with the same two or more atoms other than H, and steeply beyond the densest, which a small cell can make too sharp for a large ligand. Any other, and NH3, is raised by the layer's spreading pressure times its van der Waals footprint, and if it's volatile by at most its binding. Any attraction in DFT's layers is left out, unless single atoms gather into islands. A gas with a calculated vapour pressure counts as volatile above 1e-4 Pa, a sharp switch that can itself start or stop the growth. Only this cycle's own layers lend their curves, so another cycle on this face may crowd the same fragment differently. A molecule that may lie on top of the layer takes almost no room, so one that evaporates slowly can pile up past a layer. A metal complex's saddle is raised as its reactants are, and any other by the mean of its two sides. There are no hydrogen bonds between unlike species, so NH3 and H2O are hindered too much. In 5678 of our rev-vdW-DF2 calculations of a fragment or a saddle in a layer of another, made after this rule was chosen, the mean rise was 0.52 eV, and 0.80 eV by this rule, whose mean error was 0.50 eV (77% of the rises' mean size). 40% of those layers were of O, CO, Cl or F, and 75% on pure metals. A full layer can jam, since a step's products need their whole size in it, which can give a false lack of growth. Growth can be very sensitive to those sizes: making one residue 7% smaller cut one cycle's a hundredfold, and giving fragments that differ only in H their own sizes, in place of one, moved some onsets by over 200 K, in several functionals alike. The model also assumes that H crowds only H, that bare metal atoms crowd only each other, that a co-reactant's own O, N, halogen, Si, B, Al or Zn species crowd only each other (but for O beside a halide or oxide precursor), and that all the rest crowd each other. In DFT's layers those groups do crowd each other. The assumption stands in for a real layer's defects and for reactions on top of it, so the groups' amounts can add up to more than a real face holds. One further run has a single group. Where a layer was calculated in two cells, and its lone fragment binds more strongly in the wider one than in the narrower, that gain is left out, as is any smaller repulsion."}, "checks_against_measurements": ["This model missed our pass mark against published processes (70% of each outcome right, and temperatures within 50 K, better than guessing their median and 75% in order). So did an earlier version, whose cases guided its changes. It ran at its own doses, on flat faces, and is fitted to no case, but wasn't built blind to any. Growth counted, self-limited or not, at any temperature that the paper tried, unless one foreign solid stayed favoured. The figures are rev-vdW-DF2's. Its new cases are too few for a pass. Of 6 processes that grew the metal, it grew it in 3, but all of those are just old cases with one more dose. In 6 that grew an oxide or a nitride, it grew no metal, but nothing else either. For 7 precursors, its temperatures of decomposition were a mean 219 K from the published ones (42% of the absolute temperature; +162 K with its sign), or 120 K (23%; +40 K) if their carbon can become graphite, against 85 K for guessing their median. Many of the published ones are only upper bounds, and one is disputed. On the old cases, which are no test of the changes, it grew the metal in 19 of the 24 that did (RPBE in 4, and rev-vdW-DF2 in 2 if every adsorbate crowds every other), and wrongly in 3 of the 11 that didn't. It was off by 78 K (16%; +58 K) in 18 lowest reported temperatures of growth, against 47 K for guessing, and by 267 K (50%; +255 K) in 8 of decomposition, or 126 K (24%; +37 K) with graphite, against 86 K. Temperatures outside 50 to 650 °C count as those ends, and without graphite 9 of the 15 precursors didn't decompose below 650 °C. Most of the processes that grew the metal burn the ligands of Ru, Rh or Ir, and none confirms the model's growth from a chloride, or of a silicide or an aluminide.", "Against the tabulated enthalpies of 26 whole reactions of 12 precursors (halides, carbonyls and RuO₄), for each molecule of precursor, the mean absolute error was 1.57 eV (47% of the mean size) in rev-vdW-DF2, 1.59 (47%) in r²SCAN+rVV10, 1.94 (57%) in optB88-vdW and 1.76 (52%) in RPBE. Every one was too far uphill in every method, so the methods' spread doesn't show this error. VASP repeated three of them in all but RPBE, and was a further 0.05 to 0.36 eV uphill (2% to 13% of the error). In rev-vdW-DF2, 93 differences between them of over 0.3 eV (5.1 on average) were 15% off, and 95% had the right sign. So rev-vdW-DF2 missed our pass mark (0.5 eV and 15%). For 3 that burn two precursors' ligands, the mean absolute error was 5.53 eV (8.9% of the mean size) in rev-vdW-DF2, 4.46 (7.1%) in r²SCAN+rVV10, 5.67 (9.1%) in optB88-vdW and 4.88 (7.8%) in RPBE. So rev-vdW-DF2 missed our pass mark (the same).", "Against 15 barriers of small molecules on Ru, Rh, Ir and NiAl, derived from measurements (three are those of functionals that match molecular beams, one of them RPBE), the mean absolute error was 0.41 eV (46% of the mean size) in rev-vdW-DF2, 0.50 (55%) in r²SCAN+rVV10, 0.35 (39%) in optB88-vdW and 0.16 (18%) in RPBE. On average rev-vdW-DF2 put the 7 from the gas 0.56 eV (77%) too low, the 5 splittings on the surface 0.29 eV (31%) too low and the 3 recombinations 0.28 eV (22%) too high. In rev-vdW-DF2, 29 differences between them of over 0.2 eV (0.87 on average) were 58% off, and 86% had the right sign. So rev-vdW-DF2 missed our pass mark (0.2 eV and 25%, with differences under 50% off and 85% right in sign). RPBE met it. Trends between faces are barely tested. No measured case had a halogen, a precursor or a large ligand, or was on Mo or a silicide.", "Against 9 binding energies of H, O and small molecules on Ru, Rh and Ir, derived from measurements, the mean absolute error was 0.33 eV (29% of the mean size) in rev-vdW-DF2, 0.49 (43%) in r²SCAN+rVV10, 0.33 (29%) in optB88-vdW and 0.29 (25%) in RPBE. In rev-vdW-DF2, all of them were too strong. RPBE's error is mostly that of NH₃ and two alkanes, which it binds too weakly or not at all. In rev-vdW-DF2, 7 differences between them of over 0.2 eV (0.61 on average) were 25% off, and 100% had the right sign. So rev-vdW-DF2 missed our pass mark (0.2 eV and 25%, with differences under 50% off and 85% right in sign). Trends between faces are barely tested. No measured case had a halogen, a precursor or a large ligand, or was on Mo or a compound."], "this_network": {"fragments": 88, "steps": {"with a saddle": 115, "with no saddle on their lowest proposed path": 1, "with an estimated top": 3, "dropped, since a fragment of theirs falls apart by itself": 2}, "layers": 17}, "how_steps_are_given": "All are for the bare face, and count from reactants that lie apart, so crowding changes them. A rate is the constant times each reactant's coverage, and a landing's is for one site at its dose's pressure. The bonds and the prefactor are rev-vdW-DF2's, and the prefactor goes with the electronic barrier at 300 °C. The lists of fastest steps rank only scissions, chosen transfers and desorption, and not additions or most other reverse steps, which may be faster.", "cycle": {"simulation": "rev-vdW-DF2's at 400 °C", "outcome": "no growth of CuAl2, with solid C favoured; the co-reactant by itself, from the clean face, goes on depositing its own metal", "route": "A closed route for one unit of film, which doesn't run at any useful rate. It's pieced together from the commonest steps in any of that simulation's cycles, with a preference for taking up a co-reactant and for ordinary by-products.", "net": {"reaction": "Cu(hfac)(vtms)(g) + 3 Al(C2H5)3(g) → CuAl2(s) + Al(C2H5)2(hfac)(g) + vtms(g) + 7 C2H4(g) + 7/2 H2(g)", "electronic energy, and free energy at 200, 300 and 400 °C with each gas at 1 bar, in eV": {"rev-vdW-DF2": [3.7, -2.48, -3.57, -4.64], "r²SCAN+rVV10": [4.37, -1.82, -2.9, -3.98], "optB88-vdW": [3.83, -2.35, -3.44, -4.51], "RPBE": [3.17, -3.02, -4.1, -5.17]}, "agreement": "The functionals agree on the sign at 300 °C, where they differ by up to 1.20 eV, or 34% of its mean size.", "by_other_methods": {"about": "Enthalpy at 298 K, partly from measurement. The gases and the solid's free atoms are in each method, in Gaussians, with rev-vdW-DF2's vibrations. The atoms condense by their elements' measured enthalpies of sublimation (CRC Handbook, 2000), and a compound forms from its elements in rev-vdW-DF2. It has no spin–orbit coupling, whose lowering of a heavy atom would put deposition further downhill. No rate or simulation uses it. Against the tabulated enthalpies of 12 reductions of gaseous halides and oxides by H₂, the mean absolute error was 0.46 eV (20% of the mean size) in ωB97M-V, 0.55 (23%) in ωB97M(2) and 0.35 (15%) in CCSD(T). So ωB97M-V missed our pass mark (0.5 eV and 15%). On the 26 reactions by which the slabs' methods were checked, the mean absolute error was 0.72 eV (21% of the mean size) in ωB97M-V, 0.85 (25%) in ωB97M(2) and 0.32 (9.4%) in CCSD(T). On the 3 that burn ligands, the mean absolute error was 1.68 eV (2.7% of the mean size) in ωB97M-V, 1.68 (2.7%) in ωB97M(2) and 0.32 (2.1%) in CCSD(T) (on the 1 that gave a value). No scored case had Rh or Ir.", "enthalpy_at_25_°C_eV": {"CCSD(T)": 3.11, "ωB97M-V": 3.28, "ωB97M(2)": 3.63}}}, "doses": [{"dose": "Cu(hfac)(vtms)", "sum": "13/14 CuAl2(s) + Cu(hfac)(vtms)(g) → 3/14 Cu9Al4(s) + Al(hfac)* + vtms(g)", "steps": [{"step": "Cu(hfac)(vtms)(g) → Cu(hfac)(vtms)*", "rev-vdW-DF2": [-3.35, 0.0, 3.6, 3.6, 3.5], "r²SCAN+rVV10": [-3.55, 0.0, 3.6, 3.6, 3.5], "optB88-vdW": [-3.68, 0.0, 3.6, 3.6, 3.5], "RPBE": [-1.24, 0.0, 3.6, 3.6, 3.5]}, {"step": "Cu(hfac)(vtms)* → Cu(vtms)* + hfac*, with no saddle by assumption", "note": "Many starts of Cu(hfac)(vtms)* fell apart as they relaxed on the learned potential PET-MAD, so the simulation lets it split and rejoin with no saddle, beside any path that has one. DFT didn't test that.", "reaction_energy_eV": {"rev-vdW-DF2": -1.07, "r²SCAN+rVV10": -1.0, "optB88-vdW": -1.06, "RPBE": -1.0}}, {"step": "Cu(vtms)* → Cu* + vtms*", "rev-vdW-DF2": [-0.2, 0.31, 8.6, 9.1, 9.5], "r²SCAN+rVV10": [-0.37, 0.39, 7.8, 8.5, 8.9], "optB88-vdW": [-0.3, 0.18, 10.0, 10.3, 10.5], "RPBE": [-0.02, 0.56, 6.0, 6.9, 7.6], "bonds_at_the_saddle": "Cu–C 2.76 Å", "log10_prefactor": 11.9}, {"step": "vtms* → vtms(g)", "rev-vdW-DF2": [1.48, 1.48, 2.8, 5.5, 7.3], "r²SCAN+rVV10": [1.71, 1.71, 0.4, 3.5, 5.6], "optB88-vdW": [1.58, 1.58, 1.7, 4.6, 6.5], "RPBE": [0.54, 0.54, 12.9, 13.1, 13.1], "log10_prefactor": 18.5}, {"step": "Cu* → Cu(s)", "reaction_energy_eV": {"rev-vdW-DF2": -0.4, "r²SCAN+rVV10": -0.4, "optB88-vdW": -0.36, "RPBE": -0.32}}, {"step": "9/14 CuAl2(s) → 1/14 Cu9Al4(s) + Al*", "times": "0.06173", "reaction_energy_eV": {"rev-vdW-DF2": 0.19, "r²SCAN+rVV10": 0.25, "optB88-vdW": 0.14, "RPBE": 0.15}}, {"step": "Al* + hfac* → Al(hfac)*", "rev-vdW-DF2": [0.67, 0.75, 4.9, 6.4, 7.5], "r²SCAN+rVV10": [0.45, 0.75, 4.9, 6.4, 7.5], "optB88-vdW": [0.78, 0.83, 4.1, 5.7, 6.9], "RPBE": [0.7, 0.77, 4.8, 6.3, 7.3], "bonds_at_the_saddle": "Al–O 2.70 Å", "log10_prefactor": 13.0}, {"step": "4 Cu(s) + Al* → Cu4Al(s)", "times": "1/4", "reaction_energy_eV": {"rev-vdW-DF2": -0.63, "r²SCAN+rVV10": -0.77, "optB88-vdW": -0.58, "RPBE": -0.64}}, {"step": "9/7 Cu4Al(s) + Al* → 4/7 Cu9Al4(s)", "times": "0.1944", "reaction_energy_eV": {"rev-vdW-DF2": -0.9, "r²SCAN+rVV10": -1.09, "optB88-vdW": -0.78, "RPBE": -0.82}}, {"step": "2 CuAl2(s) → Cu2Al3(s) + Al*", "times": "4/9", "reaction_energy_eV": {"rev-vdW-DF2": 0.22, "r²SCAN+rVV10": 0.17, "optB88-vdW": 0.11, "RPBE": 0.2}}, {"step": "9/19 Cu2Al3(s) → 2/19 Cu9Al4(s) + Al*", "times": "0.9383", "reaction_energy_eV": {"rev-vdW-DF2": 0.17, "r²SCAN+rVV10": 0.29, "optB88-vdW": 0.15, "RPBE": 0.12}}]}, {"dose": "Al(C2H5)3", "sum": "3/14 Cu9Al4(s) + Al(hfac)* + 3 Al(C2H5)3(g) → 27/14 CuAl2(s) + Al(C2H5)2(hfac)(g) + 7 C2H4(g) + 7/2 H2(g)", "steps": [{"step": "Al(C2H5)3(g) → Al(C2H5)3*", "times": "3", "rev-vdW-DF2": [-1.23, 0.0, 4.9, 4.8, 4.8], "r²SCAN+rVV10": [-1.34, 0.0, 4.9, 4.8, 4.8], "optB88-vdW": [-1.29, 0.0, 4.9, 4.8, 4.8], "RPBE": [-0.02, 0.0, -0.5, -0.4, -0.2]}, {"step": "Al(C2H5)3* → Al(C2H5)2* + C2H5*", "times": "3", "rev-vdW-DF2": [-0.16, 0.15, 9.9, 10.2, 10.4], "r²SCAN+rVV10": [-0.18, 0.05, 10.9, 11.1, 11.1], "optB88-vdW": [-0.1, 0.23, 9.1, 9.5, 9.8], "RPBE": [-0.29, 0.27, 8.6, 9.1, 9.5], "bonds_at_the_saddle": "Al–C 2.55 Å", "log10_prefactor": 11.5}, {"step": "Al(C2H5)2* → Al(C2H5)* + C2H5*", "times": "3", "rev-vdW-DF2": [-0.19, 0.08, 11.5, 11.7, 11.8], "r²SCAN+rVV10": [-0.1, 0.15, 10.9, 11.2, 11.4], "optB88-vdW": [-0.22, 0.06, 11.9, 12.0, 12.0], "RPBE": [-0.38, 0.04, 12.1, 12.2, 12.2], "bonds_at_the_saddle": "Al–C 2.77 Å", "log10_prefactor": 12.5}, {"step": "Al(C2H5)* → Al* + C2H5*", "times": "3", "rev-vdW-DF2": [-0.21, 0.32, 8.9, 9.4, 9.8], "r²SCAN+rVV10": [-0.08, 0.43, 7.7, 8.4, 9.0], "optB88-vdW": [-0.26, 0.31, 8.9, 9.4, 9.8], "RPBE": [-0.16, 0.45, 7.5, 8.2, 8.8], "bonds_at_the_saddle": "Al–C 2.39 Å", "log10_prefactor": 12.2}, {"step": "Al(hfac)* + C2H5* → Al(C2H5)(hfac)*", "rev-vdW-DF2": [-0.85, 0.3, 9.0, 9.6, 10.0], "r²SCAN+rVV10": [-0.87, 0.41, 7.9, 8.6, 9.2], "optB88-vdW": [-0.91, 0.25, 9.5, 10.0, 10.3], "RPBE": [-0.97, 0.13, 10.9, 11.1, 11.3], "bonds_at_the_saddle": "Al–C 2.96 Å", "log10_prefactor": 12.2}, {"step": "Al(C2H5)(hfac)* + C2H5* → Al(C2H5)2(hfac)*", "rev-vdW-DF2": [0.33, 0.8, 3.4, 4.8, 5.9], "r²SCAN+rVV10": [0.37, 0.85, 2.9, 4.4, 5.5], "optB88-vdW": [0.3, 0.83, 3.1, 4.6, 5.7], "RPBE": [0.56, 1.12, 0.0, 2.1, 3.5], "bonds_at_the_saddle": "Al–C 2.52 Å", "log10_prefactor": 11.9}, {"step": "Al(C2H5)2(hfac)* → Al(C2H5)2(hfac)(g)", "rev-vdW-DF2": [2.56, 2.56, -6.8, -2.1, 1.2], "r²SCAN+rVV10": [2.66, 2.66, -7.9, -3.0, 0.4], "optB88-vdW": [2.82, 2.82, -9.6, -4.4, -0.8], "RPBE": [0.54, 0.54, 13.0, 13.1, 13.1], "log10_prefactor": 20.4}, {"step": "C2H5* → C2H4* + H*", "times": "7", "rev-vdW-DF2": [0.22, 1.27, 0.6, 2.7, 4.2], "r²SCAN+rVV10": [0.1, 1.38, -0.6, 1.8, 3.4], "optB88-vdW": [0.17, 1.26, 0.6, 2.8, 4.3], "RPBE": [0.35, 1.34, -0.2, 2.1, 3.7], "bonds_at_the_saddle": "C–H 1.98 Å", "log10_prefactor": 13.9}, {"step": "C2H4* → C2H4(g)", "times": "7", "rev-vdW-DF2": [1.19, 1.19, 4.5, 6.7, 8.1], "r²SCAN+rVV10": [1.44, 1.44, 1.8, 4.4, 6.2], "optB88-vdW": [1.24, 1.24, 4.0, 6.2, 7.7], "RPBE": [0.69, 0.69, 9.8, 11.0, 11.8], "log10_prefactor": 17.1}, {"step": "1/14 Cu9Al4(s) + Al* → 9/14 CuAl2(s)", "times": "3", "reaction_energy_eV": {"rev-vdW-DF2": -0.19, "r²SCAN+rVV10": -0.25, "optB88-vdW": -0.14, "RPBE": -0.15}}, {"step": "2 H* → H2*", "times": "7/2", "rev-vdW-DF2": [0.13, 0.76, 5.3, 6.6, 7.6], "r²SCAN+rVV10": [0.1, 0.66, 6.5, 7.6, 8.4], "optB88-vdW": [0.22, 0.9, 3.9, 5.5, 6.6], "RPBE": [0.07, 0.81, 4.8, 6.2, 7.2], "bonds_at_the_saddle": "H–H 1.10 Å", "log10_prefactor": 13.3}, {"step": "H2* → H2(g)", "times": "7/2", "rev-vdW-DF2": [0.05, 0.05, 11.3, 11.2, 11.2], "r²SCAN+rVV10": [0.05, 0.05, 11.3, 11.3, 11.2], "optB88-vdW": [0.06, 0.06, 11.2, 11.1, 11.1], "RPBE": [-0.01, 0.0, 12.0, 11.8, 11.6], "log10_prefactor": 11.7}]}]}, "competing_reactions": {"fastest_steps_of_each_reactant_and_ligand": {"Cu(hfac)(vtms)*": [{"step": "Cu(hfac)(vtms)* → Cu(vtms)* + hfac*, with no saddle by assumption", "values": "as above"}, {"step": "Cu(hfac)(vtms)* → Cu(vtms)* + hfac*", "rev-vdW-DF2": [-1.07, 0.12, 11.5, 11.7, 11.9], "r²SCAN+rVV10": [-1.0, 0.23, 10.3, 10.7, 11.1], "optB88-vdW": [-1.06, 0.09, 11.9, 12.0, 12.2], "RPBE": [-1.0, 0.09, 11.9, 12.0, 12.1], "bonds_at_the_saddle": "Cu–O 2.53 Å", "log10_prefactor": 12.8}, {"step": "Cu(hfac)(vtms)* + H* → Cu(vtms)* + Hhfac*", "note": "Its top isn't a converged saddle, but is held where a learned potential's was.", "rev-vdW-DF2": [-0.47, 0.81, 4.8, 6.2, 7.2], "r²SCAN+rVV10": [-0.58, 0.81, 4.8, 6.2, 7.2], "optB88-vdW": [-0.3, 0.98, 3.0, 4.8, 6.0], "RPBE": [-0.43, 0.98, 3.0, 4.8, 6.0], "log10_prefactor": 13.3}, {"step": "Cu(hfac)(vtms)* → Cu(hfac)(vtms)(g)", "rev-vdW-DF2": [3.35, 3.35, -16.0, -9.8, -5.5], "r²SCAN+rVV10": [3.55, 3.55, -18.1, -11.6, -7.0], "optB88-vdW": [3.68, 3.68, -19.5, -12.7, -8.0], "RPBE": [1.24, 1.24, 6.6, 8.8, 10.3], "log10_prefactor": 19.7}], "Al(C2H5)3*": [{"step": "Al(C2H5)3* → Al(C2H5)2* + C2H5*", "values": "as above"}, {"step": "Al(C2H5)3* → Al(C2H5)3(g)", "rev-vdW-DF2": [1.23, 1.23, 5.5, 7.7, 9.1], "r²SCAN+rVV10": [1.34, 1.34, 4.3, 6.7, 8.3], "optB88-vdW": [1.29, 1.29, 4.8, 7.1, 8.6], "RPBE": [0.02, 0.02, 13.0, 13.1, 13.1], "log10_prefactor": 18.4}], "vtms*": [{"step": "vtms* → vtms(g)", "values": "as above"}, {"step": "vtms* → Si(CH3)3* + CH2CH*", "rev-vdW-DF2": [-0.05, 1.16, 0.1, 2.2, 3.7], "r²SCAN+rVV10": [0.11, 1.3, -1.4, 1.0, 2.7], "optB88-vdW": [-0.07, 1.2, -0.3, 1.9, 3.4], "RPBE": [-0.09, 1.34, -1.7, 0.7, 2.4], "bonds_at_the_saddle": "C–Si 2.60 Å", "log10_prefactor": 12.5}, {"step": "vtms* → Si(CH3)2(CHCH2)* + CH3*", "rev-vdW-DF2": [0.14, 1.68, -4.9, -1.9, 0.3], "r²SCAN+rVV10": [0.3, 1.94, -7.7, -4.2, -1.7], "optB88-vdW": [0.1, 1.69, -5.1, -2.0, 0.2], "RPBE": [0.2, 1.74, -5.6, -2.4, -0.2], "bonds_at_the_saddle": "Si–C 2.76 Å", "log10_prefactor": 12.9}], "hfac*": [{"step": "hfac* → CF3CCHC(CF3)O* + O*", "rev-vdW-DF2": [-1.23, 0.22, 10.9, 11.3, 11.6], "r²SCAN+rVV10": [-1.44, 0.23, 10.7, 11.1, 11.5], "optB88-vdW": [-1.3, 0.18, 11.3, 11.6, 11.9], "RPBE": [-1.35, 0.21, 11.0, 11.4, 11.6], "bonds_at_the_saddle": "C–O 1.89 Å", "log10_prefactor": 13.2}, {"step": "hfac* → CF2C(O)CHC(CF3)O* + F*", "rev-vdW-DF2": [-1.74, 0.4, 9.0, 9.8, 10.4], "r²SCAN+rVV10": [-1.78, 0.28, 10.4, 10.9, 11.3], "optB88-vdW": [-1.8, 0.46, 8.4, 9.3, 10.0], "RPBE": [-1.77, 0.38, 9.3, 10.0, 10.6], "bonds_at_the_saddle": "C–F 1.66 Å", "log10_prefactor": 13.3}, {"step": "hfac* → CF3C(O)CC(CF3)O* + H*", "rev-vdW-DF2": [0.95, 2.13, -8.1, -4.3, -1.7], "r²SCAN+rVV10": [0.96, 2.1, -7.8, -4.1, -1.5], "optB88-vdW": [0.93, 2.2, -8.9, -5.0, -2.3], "RPBE": [0.8, 2.04, -7.2, -3.6, -1.1], "bonds_at_the_saddle": "C–H 1.75 Å", "log10_prefactor": 14.4}], "C2H5*": [{"step": "C2H5* → C2H4* + H*", "values": "as above"}, {"step": "C2H5* → CH3CH* + H*", "rev-vdW-DF2": [0.09, 1.47, -1.5, 1.0, 2.8], "r²SCAN+rVV10": [-0.01, 1.41, -0.8, 1.5, 3.2], "optB88-vdW": [0.05, 1.52, -2.0, 0.5, 2.4], "RPBE": [0.2, 1.64, -3.3, -0.5, 1.5], "bonds_at_the_saddle": "C–H 1.75 Å", "log10_prefactor": 13.9}, {"step": "C2H5* → CH2* + CH3*", "rev-vdW-DF2": [-0.41, 1.72, -4.3, -1.3, 0.9], "r²SCAN+rVV10": [-0.6, 1.64, -3.5, -0.6, 1.4], "optB88-vdW": [-0.46, 1.75, -4.6, -1.5, 0.7], "RPBE": [-0.37, 1.87, -6.0, -2.6, -0.3], "bonds_at_the_saddle": "C–C 2.18 Å", "log10_prefactor": 13.8}]}, "the_precursor_alone": {"gases_given_off_less_taken_up_per_nm2": {"Cu(hfac)(vtms)(g)": -1.3, "vtms(g)": 1.3, "H2(g)": 0.068, "C2H2(g)": 0.0089}, "left_on_each_nm2": {"F*": 7.2, "Al*": 3.2, "O*": 2.4, "CCCHCC*": 1.0, "CCCCC*": 0.16, "Al(hfac)*": 0.077}, "one_of_its_routes": "CuAl2(s) + Cu(hfac)(vtms)(g) → 2 CuAl(s) + vtms(g) + CCCHCC* + 6 F* + 2 O*", "steps": [{"step": "Cu(hfac)(vtms)(g) → Cu(hfac)(vtms)*", "values": "as above"}, {"step": "Cu(hfac)(vtms)* → Cu(vtms)* + hfac*, with no saddle by assumption", "values": "as above"}, {"step": "hfac* → CF3CCHC(CF3)O* + O*", "values": "as above"}, {"step": "CF3CCHC(CF3)O* → CF3CCHC(CF2)O* + F*", "rev-vdW-DF2": [-1.98, 0.35, 9.9, 10.5, 10.9], "r²SCAN+rVV10": [-1.88, 0.46, 8.7, 9.5, 10.1], "optB88-vdW": [-2.04, 0.4, 9.4, 10.1, 10.6], "RPBE": [-1.84, 0.37, 9.7, 10.3, 10.8], "bonds_at_the_saddle": "C–F 1.59 Å", "log10_prefactor": 13.6}, {"step": "CF3CCHC(CF2)O* → CF2CCHC(CF2)O* + F*", "rev-vdW-DF2": [-1.28, 0.3, 9.0, 9.6, 10.0], "r²SCAN+rVV10": [-1.03, 0.32, 8.8, 9.4, 9.9], "optB88-vdW": [-1.44, 0.28, 9.3, 9.8, 10.2], "RPBE": [-1.37, 0.33, 8.8, 9.4, 9.8], "bonds_at_the_saddle": "C–F 1.58 Å", "log10_prefactor": 12.3}, {"step": "CF2CCHC(CF2)O* → CFCCHC(CF2)O* + F*", "rev-vdW-DF2": [-1.93, 0.13, 11.1, 11.4, 11.5], "r²SCAN+rVV10": [-2.09, 0.16, 10.9, 11.1, 11.3], "optB88-vdW": [-2.04, 0.12, 11.2, 11.4, 11.6], "RPBE": [-1.94, 0.17, 10.7, 11.0, 11.3], "bonds_at_the_saddle": "C–F 1.56 Å", "log10_prefactor": 12.5}, {"step": "Cu(vtms)* → Cu* + vtms*", "values": "as above"}, {"step": "CFCCHC(CF2)O* → CF2CCHCCF* + O*", "rev-vdW-DF2": [-1.12, 1.16, 2.0, 4.1, 5.6], "r²SCAN+rVV10": [-1.19, 1.08, 2.9, 4.8, 6.2], "optB88-vdW": [-1.22, 1.09, 2.9, 4.8, 6.2], "RPBE": [-1.14, 1.11, 2.6, 4.6, 6.0], "bonds_at_the_saddle": "O–C 1.96 Å", "log10_prefactor": 14.4}, {"step": "vtms* → vtms(g)", "values": "as above"}, {"step": "CF2CCHCCF* → CCCHCCF2* + F*", "rev-vdW-DF2": [-1.98, 0.06, 11.7, 11.8, 11.9], "r²SCAN+rVV10": [-2.16, 0.0, 12.8, 12.7, 12.6], "optB88-vdW": [-2.02, 0.09, 11.4, 11.6, 11.7], "RPBE": [-1.79, 0.21, 10.1, 10.5, 10.7], "bonds_at_the_saddle": "F–C 1.41 Å", "log10_prefactor": 12.4}, {"step": "CCCHCCF2* → CCCHCCF* + F*", "rev-vdW-DF2": [-1.9, 0.27, 10.0, 10.5, 10.8], "r²SCAN+rVV10": [-1.97, 0.33, 9.4, 10.0, 10.4], "optB88-vdW": [-2.08, 0.25, 10.3, 10.7, 11.0], "RPBE": [-2.2, 0.32, 9.6, 10.1, 10.5], "bonds_at_the_saddle": "C–F 1.62 Å", "log10_prefactor": 12.9}, {"step": "CCCHCCF* → CCCHCC* + F*", "rev-vdW-DF2": [-1.38, 0.4, 9.0, 9.6, 10.1], "r²SCAN+rVV10": [-1.46, 0.5, 8.0, 8.8, 9.4], "optB88-vdW": [-1.45, 0.41, 8.8, 9.6, 10.1], "RPBE": [-1.42, 0.46, 8.3, 9.1, 9.7], "bonds_at_the_saddle": "C–F 1.57 Å", "log10_prefactor": 13.2}, {"step": "Cu* → Cu(s)", "values": "as above"}, {"step": "CuAl2(s) → CuAl(s) + Al*", "reaction_energy_eV": {"rev-vdW-DF2": 0.12, "r²SCAN+rVV10": 0.16, "optB88-vdW": 0.06, "RPBE": 0.08}}, {"step": "Cu(s) + Al* → CuAl(s)", "reaction_energy_eV": {"rev-vdW-DF2": -0.51, "r²SCAN+rVV10": -0.64, "optB88-vdW": -0.46, "RPBE": -0.46}}]}, "by_thermodynamics": {"about": "Each reactant's most favourable overall reaction by itself or with the film, whatever its rate, among the calculated solids and this network's gases, by rev-vdW-DF2's free energy at 300 °C.", "Cu(hfac)(vtms)": {"reaction": "49/3 CuAl2(s) + Cu(hfac)(vtms)(g) → 2/3 Al2O3(s) + 3 Al4C3(s) + 2 AlF3(s) + 52/3 CuAl(s) + SiC(s) + 13/2 H2(g)", "electronic energy, and free energy at 200, 300 and 400 °C with each gas at 1 bar, in eV": {"rev-vdW-DF2": [-26.06, -28.66, -28.89, -29.12], "r²SCAN+rVV10": [-29.19, -31.79, -32.02, -32.25], "optB88-vdW": [-29.01, -31.61, -31.84, -32.07], "RPBE": [-19.35, -21.95, -22.18, -22.41]}, "agreement": "The functionals agree on the sign at 300 °C, where they differ by up to 9.84 eV, or 34% of its mean size."}, "Al(C2H5)3": {"reaction": "7 CuAl2(s) + Al(C2H5)3(g) → 2 Al4C3(s) + 7 CuAl(s) + 15/2 H2(g)", "electronic energy, and free energy at 200, 300 and 400 °C with each gas at 1 bar, in eV": {"rev-vdW-DF2": [-0.59, -4.89, -5.46, -6.04], "r²SCAN+rVV10": [-1.11, -5.41, -5.98, -6.56], "optB88-vdW": [-1.54, -5.85, -6.41, -7.0], "RPBE": [1.91, -2.39, -2.96, -3.54]}, "agreement": "The functionals agree on the sign at 300 °C, where they differ by up to 3.45 eV, or 66% of its mean size."}}, "decomposition_in_the_gas": {"method": "Single points in Gaussian bases in our DFT code, on PBE0-D3(BJ) structures, for the single steps that a search with the learned potential OrbMol-v2 found likeliest. Saddles have transition-state theory's rates, and bonds that break without one a ceiling, from rejoining at every collision. The rates are for 10 Pa of the vapour in 100 Pa of N2, and are forward ones alone, so less is lost where the products rejoin. Surfaces, chains and routes of several steps aren't counted, and can be far faster. Against 5 measured rates of silanes' and aluminium alkyls' eliminations at high pressure, the rates were off by a mean factor of 18.1 in ωB97M-V, 19.8 in PBE0-D3(BJ) and 86.0 in r²SCAN-D4. As free-energy barriers, in ωB97M-V, 8 differences between them of over 0.2 eV (0.68 on average) were 29% off, and 100% had the right sign. So ωB97M-V missed our pass mark (tenfold, with differences under 50% off and 85% right in sign). No transition metal's rate was checked, nor the slowing at low pressure. These rates aren't in the simulation.", "Cu(hfac)(vtms)": {"fastest_at_400_°C": "Cu(hfac)(vtms) → Cu(hfac) + vtms", "log10 of a ceiling on the calculated channels' forward rate per second at 200, 300 and 400 °C": {"ωB97M-V": [1.1, 4.4, 6.4], "PBE0-D3(BJ)": [-0.4, 3.1, 5.6], "r²SCAN-D4": [-4.1, 0.1, 3.0], "ωB97M(2)": [-2.0, 1.8, 4.5], "CCSD(T)": [-1.2, 2.4, 5.0]}}, "Al(C2H5)3": {"fastest_at_400_°C": "Al(C2H5)3 → AlH(C2H5)2 + C2H4", "log10 of the calculated channels' forward rate per second at 200, 300 and 400 °C": {"ωB97M-V": [-1.5, 1.0, 2.8], "PBE0-D3(BJ)": [-0.8, 1.6, 3.3], "r²SCAN-D4": [0.5, 2.6, 4.2], "ωB97M(2)": [-2.0, 0.6, 2.4], "CCSD(T)": [-1.8, 0.8, 2.6]}}}}, "simulated_growth": {"about": "Simulated every 25 °C. Growth is the metal's atoms a nm² in the last cycle, and counts from 0.15. It's unlimited, as in chemical vapour deposition, if it's over 30 or if a dose of the precursor by itself still deposits over a quarter as much after 200 to 1,900 s of it, on the shared steps, which lack any traps or routes that this cycle's add. That deposit may then still be changing, by tenfold or more. What one reactant deposits otherwise is named at about that share, and etching is a net loss of the metal. Such rates assume an endless supply of gas. Self-limited growth needn't be saturated, since the cycle may clear the residues that stop a reactant by itself. A window is where growth is self-limited, the metal's share of the deposit is within 9 at.% of the film's, the precursor doesn't go on depositing with its residues, and no foreign solid is named. One is named only if it's favoured at the end of every dose (in unlimited growth, of the precursor's), among the elements and the incomplete set of compounds, nearly all binary, that were calculated. The face also has to hold over one atom a nm² of each of its foreign elements, even if only in whole ligands, so a solid may be favoured within a window too. Of several, the one that gains most for each of its atoms is named, though another may be more stable. Where the cycles swing, and no solid passes that test in all of them, one that passes it in over half of them is named. All four functionals put every checked deposition from a halide, a carbonyl or RuO4 too far uphill, by about half of its enthalpy's mean size, so a lack of growth, or etching, may be false even where they agree.", "doubt": "The precursor's carbon has no sink in the model's main runs, so any that stays shuts the face, and limits the growth by assumption. A lack of deposition by the precursor alone, or a window's upper end, is therefore no sign that it's stable. In the other limit, if its carbon can also become graphite with no barrier, which may be too easy, the precursor alone still stops up to 650 °C in rev-vdW-DF2. Other residues, or fragments that don't reach bare C, can still shut the face, so that is no sign of stability either. Near or below the simulated amounts of F*, DFT's layers rebuild the face or react, so their saturation is unsure, and a real face may go on reacting.", "rev-vdW-DF2": {"outcomes": {"50 to 150 °C": "no growth of CuAl2, with solid Al2O3 favoured", "175 to 200 °C": "no growth of CuAl2, with solid C favoured", "225 to 400 °C": "no growth of CuAl2, with solid C favoured; the co-reactant by itself, from the clean face, goes on depositing its own metal", "425 °C": "no growth of CuAl2, with solid Al2O3 favoured; the co-reactant by itself, from the clean face, goes on depositing its own metal", "450 to 650 °C": "the cycles deposit an excess of the co-reactant's metal, with solid Al2O3 favoured; the co-reactant by itself, from the clean face, goes on depositing its own metal"}, "°C": [100, 150, 200, 250, 300, 350], "Cu in a cycle": [0, 0, 0, 0, 0, 0], "Al in a cycle": [0, 0, 0, 0, 0, 0], "Cu from the precursor alone, with no sink for its carbon": [0, 0, 0, 0, 0, 0, 0], "Cu from the precursor alone, if its residues can form solids, and its carbon graphite, with no barrier": [0, 0, 0, 0, 0, 0, 0], "atoms from Al(C2H5)3 alone, in one dose after a long exposure of the clean face": [0.046, 0.023, 0.061, 3.5, 17, 90, 500], "still_changing_in_the_last_cycle": "400 to 500 and 550 °C", "where_the_layer_swings_from_cycle_to_cycle_so_that_the_last_ones'_mean_is_given": "525 and 575 to 625 °C", "C left in broken ligands by its first dose": [5.8, 5.8, 6.0, 6.4, 5.9], "at_400_°C_where_the_cycles_give_no_growth": {"most_limiting_step": "None was confirmed. Making CHC* + H* → C2H2* ten times faster both ways raises the growth a few cycles later from 0.035 to 0.083, the most of 31 tried that pile up no residue, but that gain fades. Over the last 20 of 200 more cycles the mean growth is 0.015 with that haste, and 0.036 without. No other step was followed so long."}}, "r²SCAN+rVV10": {"outcomes": {"50 to 250 °C": "no growth of CuAl2, with solid Al2O3 favoured", "275 to 300 °C": "no growth of CuAl2, with solid C favoured", "325 to 650 °C": "no growth of CuAl2, with solid C favoured; the co-reactant by itself, from the clean face, goes on depositing its own metal"}, "°C": [100, 150, 200, 250, 300, 350], "Cu in a cycle": [0, 0, 0, 0, 0, 0, 0], "Al in a cycle": [0, 0, 0, 0, 0, 0, 0], "Cu from the precursor alone, with no sink for its carbon": [0, 0, 0, 0, 0, 0, 0], "Cu from the precursor alone, if its residues can form solids, and its carbon graphite, with no barrier": [0, 0, 0, 0, 0, 0, 0], "atoms from Al(C2H5)3 alone, in one dose after a long exposure of the clean face": [0, 0, 0, 0.018, 0.058, 0.89, 10], "still_changing_in_the_last_cycle": "550 to 650 °C", "C left in broken ligands by its first dose": [7.5, 5.8, 5.8, 5.9, 6.2, 6.1, 6.0], "at_400_°C_where_the_cycles_give_no_growth": {"left_on_each_nm2": {"F*": 7.2, "Al*": 3.9, "O*": 2.4, "CCCCC*": 1.1}, "most_limiting_step": "None was found within a few cycles, but making C2H5* → CH3CH* + H* ten times faster both ways helps later. Over the last 20 of 200 more cycles the mean growth is 0.058 with that haste, and 0.00097 without. No other step was followed so long."}}, "optB88-vdW": {"outcomes": {"50 to 100 °C": "no growth of CuAl2, with solid Al2O3 favoured", "125 to 150 °C": "no growth of CuAl2, with solid Al2O3 favoured; the co-reactant by itself, from the clean face, goes on depositing its own metal", "175 to 200 °C": "no growth of CuAl2, with solid Al2O3 favoured", "225 to 425 °C": "no growth of CuAl2, with solid C favoured; the co-reactant by itself, from the clean face, goes on depositing its own metal", "450 °C": "no growth of CuAl2, with solid Al2O3 favoured; the co-reactant by itself, from the clean face, goes on depositing its own metal", "475 to 650 °C": "the cycles deposit an excess of the co-reactant's metal, with solid Al2O3 favoured; the co-reactant by itself, from the clean face, goes on depositing its own metal"}, "°C": [100, 150, 200, 250, 300, 350], "Cu in a cycle": [0, 0, 0, 0, 0, 0, 0.0056], "Al in a cycle": [0, 0, 0, 0, 0, 0, 0.061], "Cu from the precursor alone, with no sink for its carbon": [0, 0, 0, 0, 0, 0, 0], "Cu from the precursor alone, if its residues can form solids, and its carbon graphite, with no barrier": [0, 0, 0, 0, 0, 0, 0], "atoms from Al(C2H5)3 alone, in one dose after a long exposure of the clean face": [0.062, 0.29, 0.03, 6.7, 21, 83, 430], "still_changing_in_the_last_cycle": "500 to 575 °C", "C left in broken ligands by its first dose": [5.8, 5.8, 5.9, 6.3, 6.1, 5.9], "at_400_°C_where_the_cycles_give_no_growth": {"left_on_each_nm2": {"Al*": 12, "F*": 10, "O*": 3.4, "Al(C2H5)(hfac)*": 0.34}, "most_limiting_step": "None was confirmed. Making Cu(hfac)(vtms)* → Cu(vtms)* + hfac* ten times faster both ways raises the growth a few cycles later from 0.0053 to 0.008, the most of 18 tried that pile up no residue, but that gain fades. Over the last 20 of 200 more cycles the mean growth is 0.0064 with that haste, and 0.0047 without. No other step was followed so long."}}, "RPBE": {"outcomes": {"50 °C": "no growth of CuAl2, with solid Al2O3 favoured", "75 °C": "no growth of CuAl2, with solid C favoured", "100 to 200 °C": "no growth of CuAl2, with solid Al2O3 favoured", "225 to 650 °C": "no growth of CuAl2, with solid C favoured"}, "°C": [100, 150, 200, 250, 300, 350], "Cu in a cycle": [0, 0, 0, 0, 0, 0, 0], "Al in a cycle": [0, 0, 0, 0, 0, 0, 0.014], "Cu from the precursor alone, with no sink for its carbon": [0, 0, 0, 0, 0, 0, 0], "Cu from the precursor alone, if its residues can form solids, and its carbon graphite, with no barrier": [0, 0, 0, 0, 0, 0, 0], "still_changing_in_the_last_cycle": "600 to 650 °C", "C left in broken ligands by its first dose": [7.0, 5.7, 5.7, 5.5, 5.5, 5.5, 5.4], "at_400_°C_where_the_cycles_give_no_growth": {"left_on_each_nm2": {"F*": 6.0, "Al*": 5.0, "O*": 2.4}, "most_limiting_step": "The face is still slowly filling with O, of which the doses remove less than they bring."}}, "rev-vdW-DF2, if every adsorbate crowds every other": {"50 to 75 °C": "no growth of CuAl2, with solid Al2O3 favoured", "100 to 250 °C": "no growth of CuAl2, with solid C favoured", "275 to 650 °C": "no growth of CuAl2, with solid C favoured; the co-reactant by itself, from the clean face, goes on depositing its own metal"}}, "one_simulated_cycle": {"about": "Only the largest amounts are given.", "doses": [{"dose": "Cu(hfac)(vtms)", "gases_given_off_less_taken_up": {"Cu(hfac)(vtms)(g)": -0.035, "vtms(g)": 0.035}, "left_after_its_purge": {"Al*": 5.1, "CCCCC*": 0.96, "Al(C2H5)(hfac)*": 0.08}, "change_in_solids": {"CuAl(s)": 0.084, "CuAl2(s)": -0.054}}, {"dose": "Al(C2H5)3", "gases_given_off_less_taken_up": {"C2H4(g)": 0.46, "H2(g)": 0.24, "Al(C2H5)3(g)": -0.18, "C2H2(g)": 0.034, "Al(C2H5)2(hfac)(g)": 0.033, "C2H6(g)": 0.007}, "left_after_its_purge": {"Al(C2H5)(hfac)*": 0.08}, "change_in_solids": {"CuAl2(s)": 0.15, "CuAl(s)": -0.15}}], "atoms_still_piling_up_in_each_cycle": {"Al": 0.017, "F": 0.0095}}, "simulated_window_up_to_400_°C": {"rev-vdW-DF2": "none", "r²SCAN+rVV10": "none", "optB88-vdW": "none", "RPBE": "none", "agreement": "No functional has one.", "rev-vdW-DF2, if every adsorbate crowds every other": "none"}}